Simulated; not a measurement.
{"formula": "La6P3TeS2", "space_group": "C2/m", "property": "optical response and colour of a metal", "method": {"name": "r²SCAN+rVV10", "program": "dft", "known_error": "In our tests on 21 metals, its reflectance near 633 nm missed the measured one by 4 percentage points in the median, but by 19 to 28 in copper, TiN and AuAl₂, and in an earlier test by 38 in VN."}, "notes": ["The spectrum is that of independent particles, without local fields or spin–orbit coupling. The free electrons' damping isn't calculated, but taken as 0.1 eV. The transitions between bands are smeared by 0.1 eV, and their lifetimes, which would smooth peaks and dips, are left out.", "A reflectance is a flat surface's at normal incidence, and the colour is that of its mirror reflection in daylight. They and ε are means over polarisations. The film is free-standing and has that mean ε, and the sunlight is AM1.5G. The sphere is far smaller than the wavelength, and a value for a range is a mean over photon energy. The dip is the lowest clear local minimum from 390 to 750 nm, and its place is only rough.", "r²SCAN+rVV10 misplaces the f levels of La, so the transitions from or to them are unreliable.", "The lowest plasmon is taken as the first energy at which ε₁ rises through zero with an ε₂ under 2, or under 5 if that zero is sharp. The strongest peak of energy loss can lie far higher."], "structure": {"cell": {"a": 18.72, "b": 4.268, "c": 8.619, "beta": 103.73}, "sites": [["La", "4i", 0.1654, 0, 0.0867], ["La", "4i", 0.1746, 0, 0.5831], ["La", "4i", 0.4995, 0, 0.7712], ["P", "2a", 0, 0, 0], ["P", "4i", 0.3349, 0, 0.6686], ["Te", "2c", 0, 0, 0.5], ["S", "4i", 0.3314, 0, 0.1647]], "relaxed_in": "r²SCAN+rVV10", "starting_structure": "a calculated one from the Alexandria database"}, "values": {"unscreened_plasma_energy_of_free_electrons_eV": 3.65, "least_unscreened_plasma_energy_over_polarisations_eV": 3.39, "polarisation_of_plasmon_and_onset": "in the direction in which the crystal conducts best", "lowest_plasmon_eV": 1.52, "interband_onset_eV": null, "width_of_clear_window_above_plasmon_eV": 0.53, "reflectance_percent": {"450 nm": 27, "550 nm": 23, "633 nm": 15, "650 nm": 13}, "permittivity_at_633_nm": {"ε1": 4.9, "ε2": 0.99}, "dip_in_reflectance": {"wavelength_nm": 400, "reflectance_percent": 24}, "interband_ε2": {"0.5 eV": 11, "0.75 eV": 4.4, "1 eV": 2.0, "1.25 eV": 0.97, "1.5 eV": 0.6, "2 eV": 0.91, "3 eV": 4.9, "5 eV": 7.6}, "colour_CIELAB": {"L*": 55, "a*": -10, "b*": -8, "C*": 13}, "sunlight_absorbed_by_an_opaque_piece_percent": 59, "daylight_through_a_10_nm_film_percent": 71, "width_of_hyperbolic_range_eV": 0.0, "absorption_of_a_small_sphere_in_water_um2_per_um3": {"400 to 700 nm": 8.4, "700 to 1350 nm": 23}, "mean_interband_ε2_from_800_to_2500_nm": 3.1}, "ground_state": {"method": "r²SCAN+rVV10", "program": "dft", "energy_above_hull_meV_per_atom": 29, "magnetic_order": "none"}, "notes_on_the_results": {"notes": ["The free electrons' plasma energy is 3.65 eV (3.8 at 24° from a, 3.7 along b and 3.4 at 10° from c). The plasmon is given for light polarised in the direction in which the crystal conducts best. With the transitions between bands, the lowest plasmon lies at 1.52 eV, where that polarisation's ε₁ rises through zero and ε₂, with the free electrons' part, is 0.83.", "Up to 8 eV, the mean ε₂ of the transitions between bands has local peaks of 5.9 at 2.7 eV and 8.8 at 4.6 eV. For light polarised in the direction in which the crystal conducts best, the ε₂ of the transitions between bands is already over 1 at 0.3 eV, the lowest energy that is looked at, so no onset is given. But it falls under 1 higher up. Counting only energies below 5 eV, it stays there longest from 1.09 eV, and that stretch ends at 2.05 eV. It stays under 1 from the plasmon up to 2.05 eV, which is a clear window of 0.53 eV.", "Between 0.5 and 5 eV, a small sphere of it in water absorbs with its most prominent peak at 1.31 eV, where its cross-section for each volume is 105 μm² per μm³ and ε is −3.5 + 1.1i for the polarisation that absorbs most. The sphere's plasmon needs ε₁ near −3.5 and a small ε₂.", "From 6.70 eV to 7.04 eV, ε₁ is negative for one polarisation and positive for another. But to count as hyperbolic it has to be larger in size than ε₂ in both, and no such range is 0.05 eV wide. Within that stretch it comes nearest at 6.93 eV, where ε is −1.0 + 8.1i at 48° from a and 1.0 + 8.1i at 34° from c."]}, "run_times": {"this_property": ["r²SCAN+rVV10 single point with independent-particle optics (12 atoms, 200 k-points, 100-point k-mesh for the optics, 220 bands, k·p interpolation between the k-points): 87 s on 16 vCPUs (AMD EPYC)."]}}